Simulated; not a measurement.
{"material": "amorphous SiO₂/largely crystalline HfO₂ with an oxide layer of Dy, at 3.6×10¹⁴ cations/cm²", "family": "thinner and thicker dipole layers between amorphous silica and largely crystalline hafnia", "design": {"dopant": "Dy", "codopant": null, "share": 50, "cations": 4}, "added_cations_1e14_per_cm2": {"Dy": 3.63}, "method": "Learned potentials made this structure. NEP89 quenched the two films, and PET-MAD relaxed them, and then, with every mass set to 25 u, melted the middle of the stack at 5000 K, held it at 3200 K for 4.5 ps, cooled it to 1400 K in 9 ps and then to 100 K, and relaxed it. r²SCAN in our DFT code at 500 eV (PAW, Γ point, dipole correction) then relaxed it for up to 12 steps, towards 0.12 eV/Å. Atoms tagged 0 stayed where the potentials put them, and those tagged 2 moved as one body. The undoped stacks' and crystalline oxides' values were calculated beforehand in our DFT code, with the same PAW files. A threshold shift is the vacuum step of a blank, which is the same stack with a layer of HfO₂, less this stack's. The learned potential is poor for open 4f shells, so it melted Y in place of Dy, and only the DFT relaxation tells the two apart. There Dy is trivalent, with its 4f electrons held in the core, so their levels are left out of the gap. The blank's layer has as many cations as this one. What HSE06 adds to the blank is taken from a blank with eight. No cell was tested for whether bonds still join the silica to the hafnia.", "check_against_measurements": "At this dose the method failed its check. With La, Al and Y, mean shifts from the blank were 0.165 V off, where predicting no shift gives 0.166, though the three came out in the measured order. From the stack with no layer, which wasn't the check's zero, they were 0.05 V off. The measured values were interpolated or scaled from other doses, and the other elements and quantities are unchecked at this one. Measured with Dy alone, in other stacks: about −0.25 V from a 1 nm cap, of which an unknown share reached the interface (Van Elshocht et al., Journal of Vacuum Science and Technology B 27, 209, 2009).", "limits": "There is no silicon channel, gate metal or fixed charge, and the layer was put at the interface by hand. The potentials have no explicit long-range electrostatics. PET-MAD's energies favour large dipoles more than r²SCAN's do, so it probably exaggerates differences between layers. The slab's free faces can set its gap. The melt's height is fixed by an assumed volume for each oxide, which the added thickness mostly repeats.", "note": "This is one small glass. Its step scatters from glass to glass by 0.6 to 1.2 V, depending on the layer, so only the mean of many is a prediction. A state's shares are as our DFT code divides it among the atoms, and another division would give other shares.", "caution": "Some of these results are doubtful; see the notes after them.", "zero_of_the_shifts": "The blank only adds HfO₂ to HfO₂, which should shift nothing, yet its vacuum step lies 0.21 ± 0.05 V from that of the stack with no layer, for an unknown cause. So the zero of these shifts is unsure by about that much, and those from the blank were mostly more negative than the measured ones. This layer's mean shift is negative from the blank and positive from the stack with no layer, so the calculation doesn't show which way it moves a threshold.", "threshold_shift_of_all_cells_V": {"mean": -0.096, "standard_error": 0.072, "cells": 127, "mean_from_the_stack_with_no_layer": 0.116}, "r2SCAN": {"vacuum_step_hafnia_less_silica_eV": -1.209, "slab_gap_eV": 3.945, "highest_filled_state_shares": {"Si": 0.0, "O": 0.95, "Hf": 0.03, "Dy": 0.02}, "lowest_empty_state_shares": {"Si": 0.0, "O": 0.4, "Hf": 0.59, "Dy": 0.01}, "threshold_shift_V": -0.051, "largest_force_left_eV_per_angstrom": 0.082, "dopants": {"Dy": {"effective_coordination_number": 5.41, "oxygen_bond_angstrom": 2.264, "share_of_its_oxygens_on_Si": 0.32, "share_of_its_oxygens_on_Hf": 0.86}}, "Si_O_Si_bridges": 43, "oxygens_on_one_Si": 10, "O_O_bonds": 0}, "structure_from_the_learned_potentials": {"cell_angstrom": [10.5, 10.5, 28.0], "elements": "Si O Si O O O O O O Si O O O O Si Si O Si O Si O O O O Si O Si Si O O Si O O Si Si Si O O O Si O Si O O O Si Si Si Si O O O O O O O O O O O Si Si O O Si O O Si O O O O O O O Hf Hf O O Hf O O O Hf O O Hf O Hf O O Hf O Hf O O Hf Hf O O Hf O O Hf O O O O Hf Hf Hf O O O O O Hf O Hf O O O O O O O O Hf Hf O O O Hf Hf Hf O O O O O O Hf Hf O O Dy Dy O O O O Dy O Dy", "tags": "0001010000110101000111100111100111110110010100100001100100011101111000111121211111212121212121111122121121212222111221222221121112212212122212221111111111", "positions_angstrom": [[9.522, 5.212, 6.463], [1.116, 10.161, 7.674], [8.882, 2.516, 6.456], [2.883, 0.06, 9.325], [2.77, 6.05, 5.631], [5.179, 8.746, 18.506], [8.828, 3.955, 5.679], [6.67, 3.954, 9.029], [2.35, 8.626, 5.749], [1.227, 9.735, 6.084], [8.565, 7.983, 13.242], [10.273, 3.869, 17.038], [7.623, 1.512, 6.189], [4.352, 8.363, 10.022], [9.323, 7.994, 6.403], [3.324, 4.479, 9.192], [2.025, 3.406, 5.368], [4.542, 7.228, 8.914], [2.175, 1.933, 7.419], [3.488, 9.663, 10.517], [6.2, 2.256, 10.856], [1.19, 1.828, 9.832], [2.363, 9.093, 11.564], [5.944, 7.46, 8.095], [6.15, 8.318, 6.715], [4.608, 0.062, 11.262], [9.227, 7.033, 12.097], [10.091, 8.044, 9.504], [2.767, 3.054, 12.067], [8.635, 5.38, 7.831], [1.447, 2.0, 5.962], [7.208, 10.043, 10.682], [8.141, 2.9, 12.529], [8.367, 9.968, 16.969], [6.544, 2.382, 12.409], [1.608, 3.0, 10.968], [1.71, 0.561, 5.241], [4.206, 3.152, 9.482], [5.988, 8.824, 12.66], [3.375, 7.465, 6.199], [9.518, 6.581, 5.621], [9.207, 2.862, 11.234], [7.717, 8.217, 6.295], [4.288, 5.755, 9.582], [3.365, 7.484, 7.824], [2.111, 4.739, 6.344], [1.684, 7.591, 11.524], [8.258, 4.146, 8.806], [6.875, 0.624, 7.356], [3.033, 4.495, 7.64], [9.944, 7.774, 7.909], [8.903, 1.47, 10.458], [0.192, 3.045, 11.794], [5.924, 9.937, 6.808], [8.842, 2.826, 8.054], [9.81, 9.615, 9.872], [4.935, 7.755, 5.744], [0.576, 4.932, 6.843], [10.242, 9.147, 5.715], [1.059, 7.544, 9.992], [8.481, 0.039, 9.812], [5.734, 2.705, 9.396], [5.98, 1.523, 8.348], [9.025, 7.287, 10.495], [6.067, 10.18, 11.847], [8.941, 4.112, 10.245], [8.835, 5.529, 12.442], [1.67, 0.915, 8.571], [10.326, 1.927, 6.084], [8.086, 10.448, 8.201], [1.948, 4.327, 10.02], [0.333, 7.411, 12.489], [8.949, 5.619, 15.093], [1.317, 8.928, 15.391], [1.444, 4.613, 22.754], [1.419, 10.186, 17.082], [8.449, 6.058, 21.224], [3.035, 1.003, 16.92], [1.456, 3.596, 18.888], [10.093, 7.68, 18.717], [1.425, 6.205, 15.446], [1.266, 1.098, 18.805], [6.692, 2.222, 20.748], [10.18, 2.475, 18.629], [1.437, 2.169, 22.692], [3.951, 5.778, 14.708], [3.193, 3.465, 22.331], [3.097, 8.901, 17.092], [6.694, 3.472, 22.335], [2.949, 3.822, 16.864], [4.947, 9.863, 22.751], [3.174, 2.445, 18.387], [10.191, 7.465, 20.734], [3.353, 7.651, 18.686], [1.136, 8.914, 18.582], [10.022, 6.601, 17.107], [7.641, 4.742, 13.886], [3.023, 7.466, 15.449], [6.697, 10.192, 20.938], [8.45, 9.87, 22.749], [6.753, 2.038, 18.629], [3.197, 4.936, 20.939], [4.948, 6.308, 19.158], [6.665, 7.411, 18.66], [10.193, 10.191, 20.927], [8.363, 8.839, 18.227], [3.192, 2.215, 20.743], [6.394, 6.226, 13.858], [4.947, 0.806, 21.229], [10.197, 8.719, 22.317], [1.445, 0.803, 21.216], [10.186, 2.219, 20.737], [4.92, 0.987, 19.054], [8.171, 3.483, 18.364], [8.439, 6.29, 19.121], [8.445, 2.177, 22.7], [4.947, 6.054, 21.228], [5.808, 3.605, 13.137], [3.198, 8.717, 22.321], [6.707, 7.47, 20.742], [3.2, 7.463, 20.738], [3.199, 10.188, 20.93], [4.941, 4.615, 22.759], [3.358, 6.399, 17.145], [7.057, 0.489, 17.119], [1.446, 7.422, 22.687], [5.179, 3.243, 18.034], [1.428, 5.074, 17.286], [8.447, 5.036, 17.002], [8.456, 7.426, 22.699], [6.696, 4.943, 20.945], [4.976, 8.569, 15.318], [8.445, 0.81, 21.222], [1.446, 6.049, 21.22], [6.692, 8.096, 14.305], [4.94, 2.172, 22.705], [1.457, 6.357, 19.01], [4.952, 7.423, 22.697], [8.446, 4.62, 22.756], [10.196, 4.936, 20.935], [9.853, 0.164, 16.887], [6.702, 8.72, 22.327], [10.192, 3.466, 22.327], [1.448, 9.863, 22.742], [8.571, 1.124, 19.18], [3.831, 4.854, 12.792], [5.015, 4.852, 16.514], [6.43, 0.868, 12.952], [8.104, 8.983, 15.67], [2.733, 6.504, 12.014], [6.744, 6.301, 17.034], [10.171, 7.489, 14.944], [7.08, 4.03, 15.766], [4.869, 10.208, 16.947]]}, "structure_after_r2SCAN": {"cell_angstrom": [10.5, 10.5, 28.0], "elements": "Si O Si O O O O O O Si O O O O Si Si O Si O Si O O O O Si O Si Si O O Si O O Si Si Si O O O Si O Si O O O Si Si Si Si O O O O O O O O O O O Si Si O O Si O O Si O O O O O O O Hf Hf O O Hf O O O Hf O O Hf O Hf O O Hf O Hf O O Hf Hf O O Hf O O Hf O O O O Hf Hf Hf O O O O O Hf O Hf O O O O O O O O Hf Hf O O O Hf Hf Hf O O O O O O Hf Hf O O Dy Dy O O O O Dy O Dy", "tags": "0001010000110101000111100111100111110110010100100001100100011101111000111121211111212121212121111122121121212222111221222221121112212212122212221111111111", "positions_angstrom": [[9.522, 5.212, 6.463], [1.116, 10.161, 7.674], [8.882, 2.516, 6.456], [2.878, 0.067, 9.349], [2.77, 6.05, 5.631], [5.2, 8.452, 18.482], [8.828, 3.955, 5.679], [6.67, 3.954, 9.029], [2.35, 8.626, 5.749], [1.227, 9.735, 6.084], [8.581, 7.846, 13.228], [10.292, 3.611, 17.013], [7.623, 1.512, 6.189], [4.349, 8.365, 10.014], [9.323, 7.994, 6.403], [3.323, 4.478, 9.192], [2.025, 3.406, 5.368], [4.542, 7.228, 8.914], [2.175, 1.933, 7.419], [3.476, 9.649, 10.531], [6.195, 2.215, 10.837], [1.171, 1.831, 9.812], [2.347, 9.057, 11.556], [5.944, 7.46, 8.095], [6.15, 8.318, 6.715], [4.604, 0.013, 11.304], [9.257, 6.918, 12.08], [10.097, 7.992, 9.51], [2.775, 2.993, 12.047], [8.635, 5.38, 7.831], [1.447, 2.0, 5.962], [7.194, 9.977, 10.659], [8.141, 2.823, 12.501], [8.389, 9.697, 16.976], [6.548, 2.294, 12.386], [1.604, 2.976, 10.964], [1.71, 0.561, 5.241], [4.209, 3.157, 9.483], [5.999, 8.739, 12.664], [3.375, 7.465, 6.199], [9.518, 6.581, 5.621], [9.213, 2.815, 11.215], [7.717, 8.217, 6.295], [4.286, 5.755, 9.577], [3.365, 7.484, 7.824], [2.111, 4.739, 6.344], [1.704, 7.539, 11.515], [8.258, 4.146, 8.806], [6.875, 0.624, 7.356], [3.033, 4.495, 7.64], [9.944, 7.774, 7.909], [8.905, 1.424, 10.444], [0.191, 3.005, 11.79], [5.924, 9.937, 6.808], [8.842, 2.826, 8.054], [9.794, 9.554, 9.892], [4.935, 7.755, 5.744], [0.576, 4.932, 6.843], [10.242, 9.147, 5.715], [1.075, 7.498, 9.982], [8.476, -0.008, 9.811], [5.735, 2.702, 9.392], [5.98, 1.523, 8.348], [9.047, 7.192, 10.482], [6.073, 10.09, 11.842], [8.948, 4.075, 10.239], [8.887, 5.413, 12.438], [1.67, 0.915, 8.571], [10.326, 1.927, 6.084], [8.086, 10.448, 8.201], [1.952, 4.319, 10.033], [0.359, 7.308, 12.468], [8.987, 5.387, 15.08], [1.359, 8.673, 15.367], [1.464, 4.303, 22.719], [1.44, 9.919, 17.069], [8.47, 5.748, 21.189], [3.046, 0.742, 16.905], [1.476, 3.306, 18.847], [10.113, 7.39, 18.691], [1.45, 5.963, 15.418], [1.288, 0.804, 18.799], [6.712, 1.912, 20.713], [10.207, 2.184, 18.598], [1.458, 1.859, 22.656], [3.977, 5.557, 14.678], [3.213, 3.155, 22.295], [3.111, 8.645, 17.101], [6.714, 3.162, 22.299], [2.985, 3.565, 16.841], [4.967, 9.553, 22.715], [3.205, 2.177, 18.356], [10.211, 7.155, 20.698], [3.382, 7.356, 18.659], [1.126, 8.633, 18.547], [10.053, 6.337, 17.07], [7.663, 4.6, 13.863], [3.04, 7.234, 15.439], [6.717, 9.882, 20.902], [8.47, 9.56, 22.713], [6.778, 1.753, 18.601], [3.217, 4.626, 20.903], [4.975, 6.004, 19.115], [6.68, 7.121, 18.629], [10.214, 9.881, 20.892], [8.381, 8.56, 18.22], [3.212, 1.905, 20.707], [6.418, 6.082, 13.804], [4.968, 0.496, 21.193], [10.217, 8.408, 22.281], [1.465, 0.493, 21.18], [10.206, 1.909, 20.702], [4.94, 0.698, 19.014], [8.194, 3.186, 18.312], [8.457, 5.987, 19.072], [8.466, 1.867, 22.665], [4.968, 5.744, 21.192], [5.799, 3.487, 13.139], [3.219, 8.407, 22.285], [6.728, 7.16, 20.707], [3.221, 7.153, 20.703], [3.219, 9.878, 20.895], [4.961, 4.305, 22.723], [3.389, 6.138, 17.107], [7.073, 0.206, 17.097], [1.467, 7.112, 22.651], [5.209, 2.961, 17.995], [1.453, 4.803, 17.239], [8.475, 4.77, 16.979], [8.477, 7.116, 22.664], [6.716, 4.632, 20.91], [4.992, 8.337, 15.31], [8.465, 0.5, 21.187], [1.466, 5.739, 21.185], [6.713, 7.938, 14.282], [4.96, 1.862, 22.669], [1.478, 6.066, 18.974], [4.972, 7.112, 22.662], [8.466, 4.31, 22.72], [10.216, 4.626, 20.899], [9.874, -0.109, 16.88], [6.722, 8.41, 22.291], [10.213, 3.156, 22.291], [1.468, 9.553, 22.706], [8.588, 0.832, 19.149], [3.881, 4.772, 12.737], [5.037, 4.591, 16.485], [6.478, 0.782, 12.919], [8.13, 8.719, 15.672], [2.777, 6.474, 12.008], [6.758, 6.049, 16.989], [10.195, 7.255, 14.928], [7.101, 3.812, 15.714], [4.875, 9.954, 16.961]]}, "notes_on_the_results": {"known_limit": "Where our DFT code holds a lanthanide's 4f shell in the core, it uses pslibrary's PAW files with an added f projector. That projector was set by agreement with VASP, so a repeat in VASP isn't wholly independent. "}, "run_times": ["melt and quench of 2 cells with the learned potential PET-MAD, 64 runs (154 atoms): 2,453 to 8,651 s each on 4 vCPUs (AMD EPYC, Intel Xeon).", "r²SCAN relaxation in our DFT code, 128 runs (154 atoms): 119 to 1,497 s each on 16 vCPUs (AMD EPYC, Intel Xeon).", "HSE06 single point in our DFT code, 4 runs (154 atoms): 420 to 805 s each on 16 vCPUs (AMD EPYC, Intel Xeon)."]}